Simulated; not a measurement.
{"step": "WO2Cl2* → WO2Cl* + Cl*", "covered_by": "W*, 23 in the cell, or 18.5 a nm²", "face": "tetragonal WSi₂(112)", "about": "Part of a network of reactions for the thermal atomic layer deposition of WSi2 on itself. The slab was cut from the crystal at rev-vdW-DF2's lattice (a = 3.226, c = 7.858 Å), and is 8.4 Å thick, with its lowest 57% of atoms held and Si outermost. In rev-vdW-DF2 it had the lowest surface energy of 19 endings of 9 low-index faces that aren't polar, each in its smallest cell, at chemical potentials midway between those of the film's equilibria with its two neighbouring solids. In rev-vdW-DF2's tests of this slab with Cl, CO and an adatom, a finer k-mesh than the energies' moved an energy of adsorption by up to 0.005 eV (0.3%), a wider cell (where the site was the same) by 0.04 eV (2.4%), and more held layers by 0.09 eV (5.5%), where the percentages are of those energies' mean size. Its outer atoms shift off their symmetric places, in patterns that lie within 0.02 eV a cell of one another. The film is taken to be this form of the crystal, though it may grow in another, or be amorphous.", "method": "Plane-wave PAW DFT in our DFT code. rev-vdW-DF2 made the structures and vibrations, from starts that learned potentials proposed, and r²SCAN+rVV10, optB88-vdW and RPBE are single points on those structures. optB88-vdW is close kin to rev-vdW-DF2, so their agreement shows little. RPBE has no dispersion, so it binds large fragments too weakly, to the slab and to each other. A star marks what is adsorbed. Energies are electronic, with no zero-point energy unless they say so. PET-MAD ran with D3 dispersion. The slab is W24Si60, with its lowest 48 atoms held, in a cell of 1.24 nm² by 27.5 Å, with a dipole correction. Its k-mesh is 2×2 shifted for structures and 3×3 for energies, which are extrapolated from a Gaussian smearing of 0.2 eV. Each energy had a search for lower electronic states. rev-vdW-DF2's also tested for a magnet, and the other methods have spin only where it found one. In a bond or a structure the slab's atoms are marked (s) and the layer's (l), and z is from the slab's highest atom under the layer alone. Atoms count as bonded within 1.22 times the sum of their covalent radii plus 0.1 Å, and hollows of different stacking aren't told apart. Wavenumbers are with the slab held still, so by the reduced mass the stretch of a bond to one of its atoms is too low, by up to about half where that atom is much the lighter. The layer is held still too, so the stretch of a heavy atom's bond to one of its light atoms can be several times too low. The layer serves as the surface. Its atoms stay near their places in the lowest arrangement found in which all touch the slab, and none of the slab's moves by over about 1.8 Å. Each energy is taken against that layer alone. Whatever the equation names is added to the whole layer. Whether such a layer would form, or last at a process's temperature, isn't tested here. Each reactant and product is at its lowest found, in a cell of its own with the whole layer.", "the_layer_alone_in_rev-vdW-DF2": {"copies_by_their_bonds": {"W to 1 Si": 8, "W to 5 Si and 2 W": 5, "W to 2 Si": 4, "W to 3 Si and 1 W": 3, "W to 2 Si and 1 W": 2, "W to 5 Si and 1 W": 1}, "contacts_of_bonding_length_between_copies": {"W–W": 73}}, "search": "The learned potential PET-MAD began 18 scans and 40 guesses with the bonds half made, and refined the lowest. DFT tried 4 of its lowest paths, and a lower one may exist. Moves between sites are taken to be faster than the step.", "known_errors": ["Against 15 barriers of small molecules on Ru, Rh, Ir and NiAl, derived from measurements (three are those of functionals that match molecular beams, one of them RPBE), the mean absolute error was 0.41 eV (46% of the mean size) in rev-vdW-DF2, 0.50 (55%) in r²SCAN+rVV10, 0.35 (39%) in optB88-vdW and 0.16 (18%) in RPBE. On average rev-vdW-DF2 put the 7 from the gas 0.56 eV (77%) too low, the 5 splittings on the surface 0.29 eV (31%) too low and the 3 recombinations 0.28 eV (22%) too high. In rev-vdW-DF2, 29 differences between them of over 0.2 eV (0.87 on average) were 58% off, and 86% had the right sign. So rev-vdW-DF2 missed our pass mark (0.2 eV and 25%, with differences under 50% off and 85% right in sign). RPBE met it. Trends between faces are barely tested. No measured case had a halogen, a precursor or a large ligand, or was on Mo or a silicide.", "In all 26 whole reactions that were checked against tabulated enthalpies (of metal halides, carbonyls and RuO₄), all four methods put the way from the gaseous precursor to the film too far uphill, by a mean 1.6 to 1.9 eV a molecule (47% to 57% of the mean size). Their spread doesn't show this error, and how it's shared among the steps is unknown.", "That check is of clean faces. Among spectators only two values were checked, water's binding among O on Ru and CO's barrier to burning among O on Rh (with 0.44 of a layer, against the measured 0.5), and the mean absolute error was 0.18 eV (20% of the mean size) in rev-vdW-DF2, 0.33 (37%) in r²SCAN+rVV10, 0.18 (21%) in optB88-vdW and 0.27 (30%) in RPBE. These are too few for a pass.", "A lower arrangement may exist. A fragment that is no step's reactant has seldom had such a start.", "Of 161 random states and tops on covered faces, a search twice as long from another seed found one lower by over 0.1 eV for 29 (18%), by 1.12 eV at most, and only a higher one for 25. It found one for 1 of the 2 that had none.", "In 14 random cases with no spin in the narrower cells, VASP's r²SCAN+rVV10 gave the saddles' heights over their two ends within 0.008 eV of this program's on average (1.0% of their mean size), and 0.04 eV at worst."], "outcome": "The top is a saddle that was converged on DFT's forces, with a negative curvature along its mode. DFT relaxations from its two sides gave the structures before and after it. Those could stop at 0.05 eV/Å, so either may be a shelf and no true minimum.", "top_above_the_reactants_eV": {"covered": {"rev-vdW-DF2": 0.34, "r²SCAN+rVV10": 0.46, "optB88-vdW": 0.36, "RPBE": 0.2, "range": "0.26 eV, 76% of their mean size (0.12 eV without RPBE)"}}, "top_above_the_free_molecule_eV": {"covered": {"rev-vdW-DF2": -7.42, "r²SCAN+rVV10": -8.13, "optB88-vdW": -7.47, "RPBE": -6.06, "range": "2.07 eV, 28% of their mean size (0.71 eV without RPBE)", "signs": "agree"}, "clean": {"r²SCAN+rVV10": -2.54, "optB88-vdW": -2.23, "RPBE": -0.98}}, "rise_of_the_top_from_the_clean_face_eV": {"r²SCAN+rVV10": -5.59, "RPBE": -5.08, "signs": "agree"}, "rates": {"about": "By transition-state theory, at kT/h over the highest in free energy of the top and the two sides, with no tunnelling, diffusion or count of equivalent paths. Where two fragments meet, a constant is per site, and is to be multiplied by both coverages. The adsorbate's atoms vibrate harmonically on a rigid slab, with imaginary modes and those under 50 cm⁻¹ raised to that, which understates the entropy of what is loosely bound. They leave out the layer's own vibrations and the entropy of its arrangements. The products apart have no energy here, so no rise to them is counted.", "°C": [200, 300, 400], "forward": {"rev-vdW-DF2_zero_point_change_to_the_top_eV": -0.01, "rev-vdW-DF2_prefactor_over_the_top_at_300_°C_per_s": "6.8e+12", "log10_rate_constant_per_s": {"rev-vdW-DF2": [9.3, 10.0, 10.4], "r²SCAN+rVV10": [8.1, 8.9, 9.5], "optB88-vdW": [9.1, 9.8, 10.3], "RPBE": [10.9, 11.2, 11.5], "range": [2.8, 2.3, 2.0], "range_without_RPBE": [1.2, 1.1, 0.9]}}, "from_the_gas": {"about": "Of an ideal gas that is trapped at every collision, and then either leaves or takes this step, on 15 sites a nm².", "collisions_per_site_and_s_at_10_Pa": [4800.0, 4300.0, 4000.0], "log10_chance_per_collision": {"rev-vdW-DF2": [0.0, 0.0, 0.0], "r²SCAN+rVV10": [0.0, 0.0, 0.0], "optB88-vdW": [0.0, 0.0, 0.0], "RPBE": [0.0, 0.0, 0.0], "range": [0.0, 0.0, 0.0], "range_without_RPBE": [0.0, 0.0, 0.0]}}}, "in_rev-vdW-DF2": {"apart": {"WO2Cl2*": "W to 5 W; Cl to 1 W (×2); O to 1 W (×2)", "Cl*": "Cl to 2 W"}, "along_the_path": {"before": {"eV_against_the_top_on_the_structures_mesh": -0.29, "parting_W1–Cl2_Å": 2.58, "bonded": "W to 5 W; Cl to 1 W (×2); O to 1 W (×2)"}, "top": {"eV_against_the_top_on_the_structures_mesh": 0.0, "parting_W1–Cl2_Å": 4.35, "bonded": "W to 5 W; Cl to 1 W (×2); O to 1 W (×2)"}, "after": {"eV_against_the_top_on_the_structures_mesh": -0.39, "parting_W1–Cl2_Å": 5.14, "bonded": "W to 5 W; Cl to 2 W; Cl to 1 W; O to 1 W (×2)"}}, "at_the_top": {"bonds_to_the_slab_Å": {"W1–W(l)": [2.55, 2.78, 2.92, 3.24, 3.3], "Cl2–W(l)": [2.3], "Cl3–W(l)": [2.4], "O4–W(l)": [1.95], "O5–W(l)": [1.9]}, "own_bonds_Å": {"W1–Cl3": 2.53, "W1–O4": 1.88, "W1–O5": 1.92}, "bader_charge_e": -1.91, "bader_charges_e": {"W1": 1.28, "Cl2": -0.56, "Cl3": -0.56, "O4": -1.04, "O5": -1.04}, "work_function_eV": {"the_layer_alone": 4.53, "with_it": 4.95}, "wavenumbers_cm-1": "17i 72 81 96 110 133 176 219 250 274 321 485 528 614 673", "structure_Å": "W1 0.00 0.00 4.00; Cl2 -0.30 4.29 4.67; Cl3 -2.28 0.89 4.61; O4 1.79 0.32 4.47; O5 -0.85 -1.64 4.52; W(l) -0.13 1.03 1.66; W(l) 1.12 -1.78 1.53; W(l) 2.42 0.18 2.63; W(l) -1.09 -2.44 2.82; W(l) -2.77 0.53 2.29; W(l) 0.07 3.62 2.50"}}, "doubts": ["Some of these results are doubtful; see the notes after them."], "notes_on_the_results": {"doubts": ["WO2Cl2* moves an atom of the slab or the layer by 0.92 Å, so it doesn't simply lie on the face as that was cut.", "In rev-vdW-DF2 1 of 5 starts of WO2Cl2* didn't stay as they were. The lowest of those became WO2Cl* + Cl*, 0.69 eV above the given state, which may be short-lived.", "On PET-MAD 56 of 112 starts of WO2Cl2* broke up, so it may split as it lands. Its state is only the lowest that stayed whole.", "The top moves an atom of the slab or the layer by 0.88 Å, so it doesn't simply lie on the face as that was cut.", "The layer itself may not last. In rev-vdW-DF2 a structure of it in which a copy rose out of contact with the slab lay 0.14 eV lower, and was set aside."]}, "run_times": ["a search for a fragment's layers with the learned potential PET-MAD (112 atoms): 5,081 s on 16 vCPUs (AMD EPYC).", "anneals by molecular dynamics, and relaxations with a learned potential, and not DFT (107 atoms): 39 s on one shared H100.", "relaxations with a learned potential, and not DFT (107 atoms): 2 s on one shared H100.", "rev-vdW-DF2 relaxation of a slab in our DFT code, 5 runs (107 atoms): 144 to 256 s each on 16 vCPUs (AMD EPYC, Intel Xeon).", "rev-vdW-DF2 single point on a slab in our DFT code, with a search for lower electronic states, 4 runs (107 to 112 atoms): 27 to 762 s each on 16 vCPUs (AMD EPYC, Intel Xeon).", "a search for a fragment's poses with the learned potential PET-MAD (112 atoms): 2,184 s on 16 vCPUs (Intel Xeon).", "a search for a step's saddles with the learned potential PET-MAD (112 atoms): 1,117 s on 16 vCPUs (AMD EPYC).", "rev-vdW-DF2 search for a saddle and its ends in our DFT code, with the learned potential PET-MAD choosing the steps (112 atoms): 4,391 s on 16 vCPUs (AMD EPYC).", "r²SCAN+rVV10 single point on a slab in our DFT code, with a search for lower electronic states, 2 runs (107 to 112 atoms): 327 to 396 s each on 16 vCPUs (Intel Xeon).", "optB88-vdW single point on a slab in our DFT code, with a search for lower electronic states, 2 runs (107 to 112 atoms): 53 to 60 s each on 16 vCPUs (AMD EPYC).", "RPBE single point on a slab in our DFT code, with a search for lower electronic states, 2 runs (107 to 112 atoms): 47 to 159 s each on 16 vCPUs (AMD EPYC, Intel Xeon).", "rev-vdW-DF2 force constants of an adsorbate by finite differences in our DFT code (112 atoms): 699 s on 16 vCPUs (Intel Xeon)."]}